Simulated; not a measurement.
{"formula": "Sc2MnCo2", "space_group": "Immm", "property": "orbital make-up of the electronic states", "method": {"name": "r²SCAN, with Löwdin's projections of the states", "program": "our DFT code", "known_error": "In our tests on 61 crystals, our DFT code and VASP agreed within 0.05 eV on a centre and 1 point on a share nine times in ten, but another choice of orbitals often changes a share by 10 to 60% of itself, and typically moves a centre by 0.1 eV, or by 0.3 for an early metal's d and 0.7 for a metal's p."}, "notes": ["Our DFT code projects the states on free atoms' orbitals, made orthogonal by Löwdin's method, and our own script averages over energy, so counts and shares are approximate.", "A shell's centre is the mean energy of the middle 80% of its filled states, over all its element's atoms, and its marks are the means around their 10% and 90% points. Its count includes its share of the bonds, so a formally empty shell has one too.", "Energies are from the Fermi level, and states are counted down to −12 eV, or −17 for Sc 3d. A shell may have gaps between its marks, so its centre is a mean and needn't be a level. Weight in a distant band can pull a mark far out, and the centre too.", "Densities of states are of both spins, and are converged to about 5%, except beside narrow peaks and in dips. Those at the Fermi level are averaged over about 0.1 eV, so beside a steep edge they take in its tail.", "The rest of the states lies in shells that aren't named, such as most elements' outer s, or in no orbital, as between the atoms. Most metals' empty p shells aren't projected on, so their neighbours' counts and shares take in part of that weight.", "The d shell of Sc is wide enough to take in part of the neighbours' states, so its weight in the filled states and at the Fermi level can be too high.", "The remaining notes are on the crystal's structure and ground state.", "r²SCAN puts the magnetic metals Cr, Fe and Co too low in energy beside many of their compounds, so one that has been made can seem unstable, most of all where that element is among its competing phases.", "r²SCAN can give a metal moments that are too large, or that the real one lacks, and can choose the wrong order."], "values": {"filled_shells": {"Sc 3d": {"electrons_per_atom": 1.9, "centre_eV": -1.85, "lower_mark_eV": -3.6, "upper_mark_eV": -0.3}, "Mn 3d": {"electrons_per_atom": 5.7, "centre_eV": -2.5, "lower_mark_eV": -3.7, "upper_mark_eV": -0.8}, "Co 3d": {"electrons_per_atom": 8.0, "centre_eV": -1.8, "lower_mark_eV": -3.2, "upper_mark_eV": -0.6}}, "states_at_the_fermi_level_per_eV_per_atom": 0.71, "mean_states_per_eV_per_atom_in_ranges_from_the_fermi_level": {"−1.5 to 0 eV": 1.4, "−0.3 to 0 eV": 0.84, "0 to 0.3 eV": 0.64, "0 to 1.5 eV": 0.87}, "shares_at_the_fermi_level_percent": {"Co 3d": 30, "Sc 3d": 29, "Mn 3d": 14, "the rest": 26}, "states_at_the_fermi_level_per_eV_per_atom_of_its_element": {"Sc 3d": 0.51, "Mn 3d": 0.5, "Co 3d": 0.54}}, "structure": {"cell": {"a": 3.894, "b": 5.211, "c": 7.827}, "sites": [["Sc", "4i", 0, 0, 0.2937], ["Mn", "2b", 0, 0.5, 0.5], ["Co", "4g", 0, 0.2828, 0]], "relaxed_in": "r²SCAN", "starting_structure": "a calculated one from the Alexandria database"}, "ground_state": {"method": "r²SCAN", "program": "our DFT code", "energy_above_hull_meV_per_atom": 87, "magnetic_order": "ferromagnetic"}, "notes_on_the_results": {"notes": ["Within 1.5 eV of the Fermi level the density of states, per eV and atom and averaged over about 0.1 eV, is highest (2.39) at −1.30 eV. It stays above half of that from −2.43 to −0.58 eV, which reaches beyond those 1.5 eV. Within 1.5 eV of the Fermi level it is lowest (0.65) at +0.15 eV."]}, "run_times": {"this_property": ["Our DFT code, r²SCAN single point with density of states (5 atoms, 11×11×11 k-mesh, 21×21×21 k-mesh for the density of states, spin-polarised): 56 s on 16 vCPUs (AMD EPYC)."]}}